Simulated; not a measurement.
{"formula": "Rb4Mg3H10", "space_group": "Cmce", "property": "point defect", "of": {"defect": "Er on Mg's site", "site": ["Mg", "8f", 0, 0.1239, 0.844]}, "method": {"name": "HSE06 supercell at one k-point, with the atoms held where r²SCAN left them after a search in PBEsol, and corrected for its size, with the 4f electrons of Er held in the core, as many as Er³⁺ has", "program": "VASP 6.6.1, with our DFT code for the band gap and the permittivities, and pydefect 0.10.1 for the correction", "known_error": "This sort of defect wasn't checked systematically, but donors' levels deeper than 0.1 eV were 0.3 eV from measured ones on average, and anion vacancies' 0.5 eV; any level at which the 4f shell of Er gains or loses an electron is missing, and so is any charge that needs one."}, "notes": ["The 4f electrons of Er are held in the core, so any band edge, level or trapping that they would bring is left out.", "Each charge's spin was chosen at a k-point that splits degenerate levels, and in PBEsol unless another came close there, so a higher one may be the true one. Only the nearest neighbours are listed, so longer bonds may be left out.", "The remaining notes are on the crystal's structure and ground state.", "The gap in r²SCAN is typically 20 to 30% too narrow, by our tests."], "caution": "Some of these results are doubtful; see the notes after them.", "values": {"host_band_gap_eV": 4.46, "stable_charges": [1, 0, -1], "transition_levels": [{"charges": "+1/0", "above_valence_band_eV": 3.05, "below_conduction_band_eV": 1.41}, {"charges": "0/-1", "above_valence_band_eV": 4.15, "below_conduction_band_eV": 0.32}]}, "structure": {"cell": {"a": 6.004, "b": 14.091, "c": 13.393}, "sites": [["Rb", "8f", 0, 0.04, 0.3611], ["Rb", "8f", 0, 0.243, 0.1042], ["Mg", "4a", 0, 0, 0], ["Mg", "8f", 0, 0.1239, 0.844], ["H", "8e", 0.25, 0.3856, 0.25], ["H", "8f", 0, 0.0252, 0.1447], ["H", "8f", 0, 0.2426, 0.3554], ["H", "16g", 0.2135, 0.0988, 0.9616]], "relaxed_in": "r²SCAN", "starting_structure": "a calculated one from the Materials Project"}, "ground_state": {"method": "r²SCAN", "program": "our DFT code", "energy_above_hull_meV_per_atom": 0, "magnetic_order": "none"}, "notes_on_the_results": {"notes": ["Charges from +1 to −3 were calculated, in a supercell of 102 atoms whose images lie 11.4 Å apart. There, at one mean-value k-point, away from Γ, VASP relaxed 24 defect structures with PBEsol, and then, with r²SCAN, the best at each charge that the defect held. A relaxation stops, often at its first step in the second functional, once it is predicted to gain under 4 meV more in the first or 8 meV in the second, and that gain is counted. One that runs out of steps may have up to 50 meV left. The size correction (after Kumagai and Oba) uses a static permittivity of 6.8 to 10.8 by axis. Of two sites it is on the one that is lowest at a charge of +1, by 0.78 eV in PBEsol. Its other charges were started only there, and on another site its levels may differ.", "VASP then ran HSE06 on four of the defect's structures and on the perfect cell, with the atoms held. Those are the states that were stable in r²SCAN or might become so, and the hybrid hasn't tested any other charge. The valence-band top is the perfect cell's highest level, moved by r²SCAN's step from its k-point to the true top, and the gap of 4.5 eV is HSE06's by our DFT code.", "As the Fermi level rises through the gap, the defect's charge goes from +1 to 0, then −1. (+1/0) lies 3.05 eV above the valence-band top and 1.41 eV below the conduction-band bottom. (0/−1) lies 4.15 eV above the valence-band top and 0.32 eV below the conduction-band bottom.", "Counting from the valence-band top, the study from r²SCAN's energies, in the same gap, has (+1/0) at 2.99 eV; (0/−1) at 4.13 eV.", "At a charge of +1, it has 6 H at 2.04 to 2.13 Å, where Mg had 6 H at 1.89 to 2.11 Å. At a charge of 0, with one unpaired electron and 64% of the atoms' spin on one Er, it has 6 H at 2.04 to 2.24 Å, where Mg had 6 H at 1.89 to 2.11 Å, and one H atom has moved 0.9 Å off its site. At a charge of −1, with two unpaired electrons and 56% of the atoms' spin on one Er, it has 6 H at 2.05 to 2.30 Å, where Mg had 6 H at 1.89 to 2.11 Å, and one H atom has moved 0.9 Å off its site.", "HSE06 often makes so wide a gap too narrow, by a few tenths of an eV or, in the widest, by over 2 eV, so levels may lie further from one edge or both than is given, and one just inside the true gap may be missed."]}, "run_times": {"this_property": ["Our DFT code, r²SCAN single point (34 atoms, 16 k-points): 17 s on 4 vCPUs (Intel Xeon).", "Our DFT code, HSE06 single point with band energies (34 atoms, 12 k-points, bands at 4 k-points): 3.0 min on 16 vCPUs (Intel Xeon).", "Our DFT code, r²SCAN single point with band energies (34 atoms, 40 k-points, bands at 4 k-points): 16 s on 16 vCPUs (Intel Xeon).", "Our DFT code, r²SCAN DFPT Γ-point phonons, permittivity and Born charges with their ground state (34 atoms, 16 k-points, further k-points of its own for the field's response): 1.7 min on 16 vCPUs (Intel Xeon).", "pydefect, finite-size charge corrections, 30 runs: 2 to 4 s each on 4 vCPUs, summing to 87 s.", "Its runs, timed or not, include those on the perfect crystal, and the semilocal search for the defect's structures."]}}